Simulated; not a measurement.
{"formula": "CuCo2O4", "space_group": "I4_1/amd", "property": "orbital make-up of the electronic states", "method": {"name": "r²SCAN+U (U = 3 eV on Cu and 2.3 eV on Co), with Löwdin's projections of the states", "program": "our DFT code", "known_error": "In our tests on eleven compounds of Cr to Ni, VASP's U, which acts on other orbitals than our DFT code's, gave the d states 1 to 9 points more of the valence edge, in one made the lowest empty state another band's, and moved the d states' centre up by up to 0.4 eV and the anion's p down by up to 0.6 in the five where those were compared, while another choice of orbitals often changes a share by 10 to 60% of itself."}, "notes": ["Our DFT code projects the states on free atoms' orbitals, made orthogonal by Löwdin's method, and our own script averages over energy, so counts and shares are approximate.", "A shell's centre is the mean energy of the middle 80% of its filled states, over all its element's atoms, and its marks are the means around their 10% and 90% points. Its count includes its share of the bonds, so a formally empty shell has one too.", "What a shell has below the lowest energy that is counted, as in the 2s bands of N, O and F, is left out, so its count can be short.", "Energies are from the valence-band top, and states are counted down to −12 eV. A shell may have gaps between its marks, so its centre is a mean and needn't be a level. Weight in a distant band can pull a mark far out, and the centre too.", "The U lowers the filled states of the shell that it acts on and raises the empty ones, so these figures depend on its size.", "The shares of the highest filled and the lowest empty state are means over any states that are degenerate with them. Those within 0.3 eV can differ, since a flatter band nearby can outweigh that state.", "The rest of the states lies in shells that aren't named, such as most elements' outer s, or in no orbital, as between the atoms. Most metals' empty p shells aren't projected on, so their neighbours' counts and shares take in part of that weight.", "The remaining notes are on the crystal's structure and ground state.", "A non-collinear magnetic order, of which none was calculated, may be lower.", "In our tests on ten oxides and oxychlorides of divalent Cu, the gap in r²SCAN with a U missed measured ones by 0.4 eV on average, and was from 1.0 too narrow to 0.4 too wide.", "r²SCAN+U can choose the wrong magnetic order, or give one to a crystal that really has none.", "Where Cu is beyond divalent, the gap and the moments can be false: r²SCAN with a U gave both to LaCuO₃, whose films are paramagnetic metals (Wang et al., arXiv:2504.07369, 2025).", "With a U, an order of the d orbitals can distort a crystal far more than it really does."], "caution": "The crystal's structure or ground state is in some doubt; see the notes after the results.", "structure": {"origin_choice": 2, "cell": {"a": 5.869, "c": 7.495}, "sites": [["Cu", "4a", 0, 0.75, 0.125], ["Co", "8d", 0, 0, 0.5], ["O", "16h", 0, 0.0407, 0.2478]], "relaxed_in": "r²SCAN+U (U = 3 eV on Cu and 2.3 eV on Co)", "starting_structure": "a calculated one from the Open Quantum Materials Database"}, "values": {"filled_shells": {"Cu 3d": {"electrons_per_atom": 9.2, "centre_eV": -3.49, "lower_mark_eV": -5.8, "upper_mark_eV": -1.4}, "Co 3d": {"electrons_per_atom": 7.2, "centre_eV": -2.09, "lower_mark_eV": -5.3, "upper_mark_eV": -0.5}, "O 2p": {"electrons_per_atom": 5.0, "centre_eV": -3.68, "lower_mark_eV": -6.2, "upper_mark_eV": -0.8}}, "shares_within_0.3_eV_of_the_valence_band_top_percent": {"O 2p": 48, "Co 3d": 39, "Cu 3d": 11, "the rest": 2}, "shares_within_0.3_eV_of_the_conduction_band_bottom_percent": {"Cu 3d": 62, "O 2p": 21, "Co 3d": 12, "the rest": 5}, "shares_of_the_highest_filled_state_percent": {"O 2p": 50, "Co 3d": 38, "Cu 3d": 10, "the rest": 1}, "shares_of_the_lowest_empty_state_percent": {"Cu 3d": 63, "O 2p": 17, "Co 3d": 15, "the rest": 5}}, "ground_state": {"method": "r²SCAN+U", "program": "our DFT code", "energy_above_hull_meV_per_atom": 2, "magnetic_order": "antiferromagnetic"}, "notes_on_the_results": {"notes": ["The remaining notes are on the crystal's structure and ground state.", "The crystal's relaxation began in space group Fd-3m with 14 atoms in the primitive cell, and didn't keep that symmetry.", "The electrons with a U may settle in several states, and this is the lowest that a search found in this cell."]}, "run_times": {"this_property": ["Our DFT code, r²SCAN+U single point with density of states (28 atoms, 75 k-points, 726-point k-mesh for the density of states, spin-polarised): 3.0 min on 16 vCPUs (AMD EPYC)."]}}